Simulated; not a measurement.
{"formula": "CaLu2O4", "space_group": "Pnma", "property": "infrared spectrum", "method": {"name": "r²SCAN, from the harmonic vibrations at Γ and the Born charges", "program": "dft", "known_error": "In our tests of r²SCAN on 200 measured infrared and Raman lines of 41 crystals, half of the frequencies were within 1.6% and nine in ten within 7%, soft ones worst, but no intensity was compared with a measurement."}, "notes": ["By symmetry, the optical modes are 14Ag + 7B1g + 14B2g + 7B3g, seen in Raman spectra alone; 13B1u + 6B2u + 13B3u, seen in infrared spectra alone; and 7Au, seen in neither.", "The lines are at their harmonic, transverse frequencies. Stability away from Γ wasn't calculated. Only some are described one by one, mostly the strongest. Intensities are areas, averaged over directions and for a mole of the formula as it's written. A relative one has the largest as 100, and is null where symmetry forbids the line. Brackets give the direction of the field that is absorbed. Only the main shares of the kinetic energy are given. A line with no motion named may still stretch bonds.", "The remaining notes are on the crystal's structure and ground state.", "The gap in r²SCAN is typically 20 to 30% too narrow, by our tests."], "values": {"infrared_active_lines": 32, "strongest_line_cm-1": 260, "its_intensity_km_per_mol": 1762, "total_intensity_km_per_mol": 5433, "highest_polar_longitudinal_frequency_cm-1": 667, "lines": [{"frequency_cm-1": 37, "symmetry": "B3u (∥ a)", "relative_intensity": 4, "raman_active": false, "kinetic_energy": "Lu 64%, O 30%"}, {"frequency_cm-1": 142, "symmetry": "B3u (∥ a)", "relative_intensity": 17, "raman_active": false, "kinetic_energy": "O 37%, Ca 34%, Lu 29%"}, {"frequency_cm-1": 220, "symmetry": "B1u (∥ c)", "relative_intensity": 17, "raman_active": false, "kinetic_energy": "Ca 73%, O 20%"}, {"frequency_cm-1": 260, "symmetry": "B2u (∥ b)", "relative_intensity": 100, "raman_active": false, "kinetic_energy": "O 87%", "motion": "stretches Lu–O"}, {"frequency_cm-1": 278, "symmetry": "B3u (∥ a)", "relative_intensity": 45, "raman_active": false, "kinetic_energy": "O 87%", "motion": "stretches Lu–O"}, {"frequency_cm-1": 286, "symmetry": "B1u (∥ c)", "relative_intensity": 55, "raman_active": false, "kinetic_energy": "O 77%, Lu 20%", "motion": "stretches Lu–O"}, {"frequency_cm-1": 307, "symmetry": "B3u (∥ a)", "relative_intensity": 9, "raman_active": false, "kinetic_energy": "O 83%"}, {"frequency_cm-1": 443, "symmetry": "B1u (∥ c)", "relative_intensity": 12, "raman_active": false, "kinetic_energy": "O 98%", "motion": "stretches Lu–O"}, {"frequency_cm-1": 476, "symmetry": "B3u (∥ a)", "relative_intensity": 13, "raman_active": false, "kinetic_energy": "O 98%", "motion": "stretches Lu–O"}, {"frequency_cm-1": 664, "symmetry": "B2g", "relative_intensity": null, "raman_active": true, "kinetic_energy": "O 95%", "motion": "stretches Lu–O"}], "all_absorbing_lines_cm-1": [37, 76, 78, 104, 109, 119, 124, 142, 151, 203, 220, 223, 241, 255, 260, 278, 281, 286, 296, 307, 353, 378, 387, 443, 470, 476, 491, 496, 555, 570, 631, 637], "their_relative_intensities": [4, 0, 0, 0, 0, 1, 2, 17, 2, 3, 17, 2, 1, 1, 100, 45, 0, 55, 7, 9, 0, 0, 0, 12, 8, 13, 0, 2, 0, 0, 0, 5]}, "structure": {"cell": {"a": 9.695, "b": 3.285, "c": 11.549}, "sites": [["Ca", "4c", 0.2454, 0.25, 0.1489], ["Lu", "4c", 0.0771, 0.25, 0.8895], ["Lu", "4c", 0.0783, 0.25, 0.3875], ["O", "4c", 0.0783, 0.25, 0.58], ["O", "4c", 0.2868, 0.25, 0.8186], ["O", "4c", 0.3686, 0.25, 0.5216], ["O", "4c", 0.4906, 0.25, 0.2857]], "relaxed_in": "r²SCAN", "starting_structure": "a measured one from the Crystallography Open Database"}, "ground_state": {"method": "r²SCAN", "program": "dft", "energy_above_hull_meV_per_atom": 32, "magnetic_order": "none"}, "notes_on_the_results": {"notes": ["The Born charges, as means over directions and each element's atoms, are 2.48 for Ca, 3.68 for Lu and −2.46 for O."]}, "run_times": {"this_property": ["r²SCAN DFPT Γ-point phonons, permittivity and Born charges with their ground state (28 atoms, 24 k-points, 160-point k-mesh for the field's response in a reduced basis): 13 min on 16 vCPUs (AMD EPYC)."]}}